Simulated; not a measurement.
{"formula": "LaMn12C6", "space_group": "R-3m", "property": "magnetocrystalline anisotropy and orbital moments", "method": {"name": "r²SCAN with spin–orbit coupling, in the projected form, by second variation, summed by tetrahedra, without the spins' canting", "program": "dft", "known_error": "On 20 ferromagnetic metals in our tests, given their measured structures and orders, it had the measured easy direction for 16 and the anisotropy constant within a factor of two for 10, but another order can reverse its sign. r²SCAN has no unique form for spins that can tilt. On 60 random magnets with small cells, in the DFT code but with smearing, older PAW data and coarser k-meshes, the spin–orbit part in its multicollinear form, which we trust less, differed from the projected form's by a median of 21%, and had the other sign for 6."}, "notes": ["The anisotropy is for 0 K, and includes the dipolar energy. We haven't tested the orbital moments against measurements.", "The remaining notes are on the crystal's structure and ground state.", "r²SCAN can give a metal moments that are too large, or that the real one lacks, and can choose the wrong order.", "r²SCAN's large moments on Mn made several metals' volumes over 5% too large in our tests."], "values": {"anisotropy_constant_MJ_per_m3": -0.76, "anisotropy_energy_meV_per_magnetic_atom": -0.081, "easy_plane_at_right_angles_to": "c", "direction_is_clear_of_the_k_point_error": true, "field_that_turns_it_out_of_the_plane_T": 6.8, "spin_magnetisation_T": 0.28, "orbital_moments_μB": {"spins along c": {"La": 0.003, "Mn1": 0.006, "Mn2": 0.007}, "spins along a": {"La": -0.006, "Mn1": 0.01, "Mn2": 0.007}}}, "structure": {"cell": {"a": 9.693, "c": 7.632}, "sites": [["La", "3a", 0, 0, 0], ["Mn", "18g", 0.3683, 0, 0.5], ["Mn", "18h", 0.0894, 0.9106, 0.3642], ["C", "18h", 0.1503, 0.8497, 0.6291]], "relaxed_in": "r²SCAN", "starting_structure": "a calculated one from the Alexandria database"}, "ground_state": {"method": "r²SCAN", "program": "dft", "energy_above_hull_meV_per_atom": 142, "magnetic_order": "ferrimagnetic"}, "notes_on_the_results": {"notes": ["In the calculated order, spins are opposed in all of the Mn1–Mn2 pairs at 2.54 Å and in none of the Mn1–Mn1 pairs at 2.55 Å. An element's sites are numbered as they come in the structure. The real crystal's pattern can be another.", "Spin–orbit coupling is added to the collinear state by second variation. In r²SCAN the spin moments within atomic spheres are La −0.10, Mn1 −2.19, Mn2 3.01, C 0.09 μB.", "The spins lie in the plane at right angles to c. Along c they cost 0.081 meV per magnetic atom more, so K = −0.76 MJ/m³, to within about 0.01 from the k-points and how they are summed.", "In meV per magnetic atom, the energy along a less that along c is made of −0.089 from spin–orbit coupling in second variation with smearing, −0.002 from removing the smearing and +0.010 from the dipolar fields between the atoms (without a sample's shape). Half the change in each element's spin–orbit energy is La +0.007, Mn −0.095, C +0.000. That splits what two elements cause together equally between them, and would add up to the first part if second order were exact.", "Orbital moments are means over a site's atoms, projected on orthogonalised (Löwdin) atomic orbitals, in second variation, and positive where parallel to the atom's spin.", "As a magnet it has no easy axis, and so no magnetic hardness.", "The dipolar part is summed over the spin density of the run without spin–orbit coupling. It leaves out each atom's field on itself, taking an atom to be all the points that lie nearest to it. With touching spheres as the atoms, it would be +0.009 meV per magnetic atom, in place of +0.010.", "In its projected form, r²SCAN sees the spin density only along the direction that is being tested, so a tilt of the spins away from that direction has no exchange field. Symmetry lets the spins cant when they lie along some of these directions. The projected form leaves out the energy of that canting, which can exceed the whole anisotropy, and reverse its sign.", "The finest k-mesh has 1,728 points. The directions' energies are summed on it by tetrahedra, which have no smearing but converge more slowly with the k-mesh. The density, the spin and orbital moments and the elements' shares have a Gaussian smearing of 0.1 eV. The PAW data and the cutoff, of 528 eV, are the defaults of the DFT code."]}, "run_times": {"this_property": ["r²SCAN single point (19 atoms, 6×6×6 k-mesh, spin-polarised): 67 s on 4 vCPUs (Intel Xeon).", "NumPy and SciPy, dipolar sum over the spin density: 23 s on 4 vCPUs (Intel Xeon).", "r²SCAN single point with force-theorem magnetic anisotropy, continued from the converged state (19 atoms, 6×6×6 k-mesh, 12×12×12 k-mesh for the non-self-consistent bands, spin-polarised): 18 min on 4 vCPUs (Intel Xeon).", "Together these used 77 vCPU-minutes."]}}